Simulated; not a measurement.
{"formula": "Cs3HF2", "space_group": "P-3m1", "property": "band gap", "method": {"name": "HSE06, without phonons or spin–orbit coupling, but for the values that name the coupling", "program": "dft"}, "values": {"band_gap_eV": 4.29, "gap_type": "indirect", "valence_top_at": "H", "conduction_bottom_at": "A", "least_direct_gap_eV": 4.64, "least_direct_gap_at": "M", "band_gap_with_spin_orbit_eV": 4.29}, "structure": {"cell": {"a": 4.266, "c": 10.524}, "sites": [["Cs", "1a", 0, 0, 0], ["Cs", "2d", "1/3", "2/3", 0.3207], ["H", "1b", 0, 0, 0.5], ["F", "2d", "1/3", "2/3", 0.8397]], "relaxed_in": "r²SCAN+rVV10", "starting_structure": "a calculated one from the Open Quantum Materials Database"}, "ground_state": {"method": "r²SCAN+rVV10", "program": "dft", "energy_above_hull_meV_per_atom": 5, "band_gap_eV": 3.58, "magnetic_order": "none"}, "notes_on_the_results": {"notes": ["Spin–orbit coupling doesn't change the gap in r²SCAN on this structure, and so is taken not to change HSE06's."], "on_the_method": {"known_error": "In our tests on ten ionic halides to which it gave 4 to 6 eV, HSE06 was 1.1 to 2.6 eV narrower than the measured band gap."}}, "run_times": {"this_property": ["HSE06 single point with band energies (6 atoms, 36 k-points, bands at 3 k-points): 8 s on 16 vCPUs (Intel Xeon).", "r²SCAN single point, 2 runs (6 atoms): 5 s (81 k-points) and 7 s (243 k-points) on 4 vCPUs (Intel Xeon).", "r²SCAN single point with band energies, 2 runs (6 atoms, 81 k-points): 7 s (bands at 27 k-points) and 9 s (bands at 59 k-points) on 4 vCPUs (Intel Xeon).", "r²SCAN+SOC single point with band energies (6 atoms, 81 k-points, with a search for the band edges over many further k-points): 5 s on 16 vCPUs (Intel Xeon).", "Together these used 5.3 vCPU-minutes.", "Of these, the runs added for a study of the band edges with spin–orbit coupling (methods run: r²SCAN, r²SCAN+SOC) used 3.2 vCPU-minutes.", "A calculation may also rest on runs that weren't added for it."]}}